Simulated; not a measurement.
{"formula": "TiCoIrIn", "space_group": "F-43m", "property": "magnetocrystalline anisotropy and orbital moments", "method": {"name": "r²SCAN with spin–orbit coupling, in the projected form, by second variation, summed by tetrahedra", "program": "dft", "known_error": "On 20 ferromagnetic metals in our tests, given their measured structures and orders, it had the measured easy direction for 16 and the anisotropy constant within a factor of two for 10, but another order can reverse its sign. r²SCAN has no unique form for spins that can tilt. On 60 random magnets with small cells, in the DFT code but with smearing, older PAW data and coarser k-meshes, the spin–orbit part in its multicollinear form, which we trust less, differed from the projected form's by a median of 21%, and had the other sign for 6. In the projected form, second variation came within 10% of self-consistent runs for 56 of the 58 of those that had both."}, "notes": ["With so heavy an element, second variation can be a third off a self-consistent result.", "The anisotropy is for 0 K, and includes the dipolar energy. We haven't tested the orbital moments against measurements.", "The remaining notes are on the crystal's structure and ground state.", "r²SCAN puts the magnetic metals Cr, Fe and Co too low in energy beside many of their compounds, so one that has been made can seem unstable, most of all where that element is among its competing phases.", "r²SCAN can give a metal moments that are too large, or that the real one lacks, and can choose the wrong order."], "structure": {"cell": {"a": 6.228}, "sites": [["Ti", "4a", 0, 0, 0], ["Co", "4c", 0.25, 0.25, 0.25], ["Ir", "4d", 0.75, 0.75, 0.75], ["In", "4b", 0.5, 0.5, 0.5]], "relaxed_in": "r²SCAN", "starting_structure": "a calculated one from the Open Quantum Materials Database"}, "values": {"anisotropy_constant_MJ_per_m3": -0.9, "anisotropy_energy_meV_per_magnetic_atom": -0.34, "easy_plane_at_right_angles_to": "c", "direction_is_clear_of_the_k_point_error": true, "orbital_moments_μB": {"spins along c": {"Co": 0.039, "Ir": 0.03}, "spins along a": {"Co": 0.04, "Ir": 0.013}}}, "ground_state": {"method": "r²SCAN", "program": "dft", "energy_above_hull_meV_per_atom": 3, "magnetic_order": "antiferromagnetic"}, "notes_on_the_results": {"notes": ["In the calculated order, spins are opposed in 2/3 of the Co–Co pairs at 4.40 Å and in none at 6.23 Å. The real crystal's pattern can be another.", "Spin–orbit coupling is added to the collinear state by second variation. In r²SCAN the spin moments within atomic spheres are Co ±1.60, Ir ±0.10 μB.", "The spins lie in the plane at right angles to c. Along c they cost 0.341 meV per magnetic atom more, so K = −0.90 MJ/m³, to within about 0.06 from the k-points and how they are summed. The order has less symmetry than the crystal, and this is for the domain whose spins are reversed by the shortest step along [011] and kept by that along [110].", "In meV per magnetic atom, the energy along a less that along c is made of −0.344 from spin–orbit coupling in second variation with smearing, +0.011 from removing the smearing and −0.008 from the dipolar fields between the atoms (without a sample's shape). Half the change in each element's spin–orbit energy is Ti −0.035, Co +0.006, Ir −0.232, In +0.001. That splits what two elements cause together equally between them, and would add up to the first part if second order were exact.", "Orbital moments are means over a site's atoms, projected on orthogonalised (Löwdin) atomic orbitals, in second variation, and positive where parallel to the atom's spin.", "The dipolar part is summed over the spin density of the run without spin–orbit coupling. It leaves out each atom's field on itself, taking an atom to be all the points that lie nearest to it.", "In its projected form, r²SCAN sees the spin density only along the direction that is being tested, so a tilt of the spins away from that direction has no exchange field.", "The finest k-mesh has 11,664 points. The directions' energies are summed on it by tetrahedra, which have no smearing but converge more slowly with the k-mesh. The density, the spin and orbital moments and the elements' shares have a Gaussian smearing of 0.1 eV. The PAW data and the cutoff, of 627 eV, are the defaults of the DFT code."]}, "run_times": {"this_property": ["r²SCAN single point (8 atoms, 432 k-points, spin-polarised): 34 s on 4 vCPUs (Intel Xeon).", "NumPy and SciPy, dipolar sum over the spin density: 5 s on 4 vCPUs (Intel Xeon).", "r²SCAN single point with force-theorem magnetic anisotropy, continued from the converged state, 2 runs (8 atoms, 432 k-points, spin-polarised): 5.2 min (3,456-point k-mesh for the non-self-consistent bands) and 12 min (11,664-point k-mesh for the non-self-consistent bands) on 4 vCPUs (Intel Xeon).", "Together these used 73 vCPU-minutes."]}}